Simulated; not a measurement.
{"material": "amorphous Al₀.₅Ti₀.₅O₁.₀₇N₀.₄₆ on GaN", "family": "amorphous insulators on GaN and silicon carbide", "design": {"channel": "GaN", "host": "Ti", "guest": "Al", "share": 0.5, "nitrogen": 0.3}, "what": "one cell of amorphous Al₀.₅Ti₀.₅O₁.₀₇N₀.₄₆", "formula": "Al23Ti23N21O49", "method": "Quenched from the melt with the learned potential PET-MAD, which also gave the vibrations, and relaxed with its cell in r²SCAN (our DFT code). The gap with vibrations is from one snapshot, so its difference from the gap at rest is noisy. A gap is at Γ. It passes over one filled level for every 20 anions, and up to as many empty ones that are spread over fewer than ten atoms. The optical permittivity is from r²SCAN in VASP.", "check_against_measurements": {"summary": "Barriers for holes were compared with 18 photoemission values from three groups, mostly of simple oxides on GaN. A change of insulator within one group's values was 0.63 eV off, against 1.03 eV for predicting no change, but among the metal oxides alone it was hardly better than predicting no change. Barriers for electrons failed the same check (1.6 eV off, no better than no change), and oxynitrides, the interface's own dipole and the other properties are unchecked.", "properties": {"barrier for holes": {"bar": "missed, with an error in a change of 0.63 eV, where 0.5 was allowed and predicting no change gives 1.03", "least_change_taken_as_resolved": "0.65 eV"}}, "failed": {"barrier for electrons": "an error in a change of 1.63 eV, against a bar of 0.50 and 1.60 for predicting no change"}}, "known_limit": "Against 12 measured cases on GaN and SiC, ten of this method's conduction edges were within about 0.8 eV, as often high as low. MgO's was about 3 eV too low, and that of an oxide of Al and Ti 1.5 eV too high. So a change in the barrier for electrons between insulators was no better than predicting none.", "caveats": ["By our own rule, a cell is partly crystallised if its cations' strongest Bragg peak is over half a perfect crystal's. Glassy ones have 0.15 to 0.4 of it, and some lie between.", "The hybrid's gaps of these glasses can miss those of real films by about 2 eV either way. Silica's is 9.9 eV against a measured 8.9 (Afanas'ev and Stesmans, 2000), and MgO's barriers on GaN are 2.3 eV for holes and 0.1 for electrons, against a measured 1.2 and 2.8 (Supardan and colleagues, 2019)."], "quench_ps": 14.4, "partly_crystallised": false, "density_g_cm3": 3.349, "optical_permittivity_zz": 4.735, "gap_ev": {"r2scan": 2.469, "hse06": 3.403, "dielectric_dependent_pbe0": 3.837, "dielectric_dependent_pbe0_with_vibrations": 4.193}, "cations": {"Al": {"anions_around": 4.435, "median_bond_angstrom": 1.833}, "Ti": {"anions_around": 5.435, "median_bond_angstrom": 1.963}}, "largest_force_left_ev_angstrom": 0.046, "structure_from_learned_potential": {"lattice_angstrom": [[11.178, 0.0, 0.0], [0.0, 11.178, 0.0], [0.0, 0.0, 11.178]], "sites_fractional": [["Al", 0.5246, 0.0612, 0.4704], ["O", 0.4336, 0.8091, 0.3153], ["O", 0.127, 0.1718, 0.1322], ["O", 0.3629, 0.4457, 0.0223], ["N", 0.5397, 0.5042, 0.1658], ["O", 0.5117, 0.332, 0.3288], ["Al", 0.4599, 0.5764, 0.0276], ["Al", 0.6671, 0.8566, 0.6068], ["N", 0.118, 0.3715, 0.9683], ["Ti", 0.6378, 0.5825, 0.5318], ["N", 0.5018, 0.6196, 0.6109], ["O", 0.1509, 0.7344, 0.2876], ["Ti", 0.0975, 0.486, 0.5943], ["Ti", 0.4525, 0.9659, 0.7401], ["Ti", 0.9061, 0.9068, 0.2759], ["O", 0.4504, 0.3703, 0.5905], ["O", 0.8636, 0.0498, 0.8101], ["Ti", 0.2096, 0.4425, 0.8465], ["O", 0.1165, 0.0661, 0.5726], ["O", 0.6634, 0.4271, 0.4741], ["Al", 0.7459, 0.7198, 0.3567], ["Al", 0.8157, 0.4899, 0.1214], ["N", 0.7974, 0.5937, 0.2542], ["O", 0.7158, 0.8625, 0.3003], ["Al", 0.0378, 0.3222, 0.113], ["Al", 0.7438, 0.2724, 0.068], ["O", 0.9443, 0.7775, 0.17], ["N", 0.2753, 0.938, 0.4542], ["O", 0.0595, 0.5318, 0.3566], ["N", 0.5984, 0.63, 0.3732], ["O", 0.7571, 0.3695, 0.2078], ["N", 0.9811, 0.5095, 0.1141], ["O", 0.5362, 0.2723, 0.9202], ["O", 0.7362, 0.7282, 0.5345], ["Ti", 0.382, 0.4074, 0.195], ["Ti", 0.226, 0.5902, 0.3418], ["O", 0.1563, 0.612, 0.9004], ["N", 0.3147, 0.6614, 0.4652], ["O", 0.1828, 0.2004, 0.3766], ["Al", 0.5547, 0.662, 0.7622], ["Al", 0.1977, 0.0791, 0.8353], ["O", 0.9006, 0.6854, 0.9501], ["Ti", 0.3705, 0.2311, 0.6764], ["N", 0.9121, 0.2419, 0.0217], ["N", 0.2539, 0.5576, 0.6969], ["N", 0.055, 0.9845, 0.2984], ["Ti", 0.1945, 0.8925, 0.3089], ["Al", 0.9628, 0.9259, 0.8022], ["O", 0.5005, 0.7191, 0.0964], ["O", 0.9053, 0.7681, 0.3945], ["Al", 0.4484, 0.9399, 0.2322], ["Al", 0.7597, 0.45, 0.8398], ["Ti", 0.0613, 0.2124, 0.6336], ["Ti", 0.7931, 0.1054, 0.5034], ["O", 0.2899, 0.1235, 0.9578], ["Al", 0.6448, 0.1992, 0.8259], ["N", 0.388, 0.2385, 0.1431], ["O", 0.9056, 0.1829, 0.5766], ["Ti", 0.3803, 0.8093, 0.5012], ["Al", 0.7895, 0.7156, 0.8365], ["Al", 0.2517, 0.1162, 0.491], ["O", 0.8794, 0.8025, 0.7329], ["Al", 0.1196, 0.3626, 0.3733], ["O", 0.0089, 0.296, 0.2708], ["O", 0.9793, 0.5996, 0.5953], ["O", 0.7133, 0.1424, 0.9578], ["O", 0.8198, 0.0624, 0.345], ["N", 0.0684, 0.1775, 0.7964], ["O", 0.2313, 0.2486, 0.5995], ["N", 0.3164, 0.0592, 0.7147], ["N", 0.3329, 0.8146, 0.677], ["O", 0.6576, 0.1781, 0.1685], ["N", 0.4344, 0.6525, 0.8777], ["N", 0.5259, 0.0544, 0.3119], ["O", 0.4087, 0.1572, 0.5057], ["O", 0.6378, 0.1753, 0.5018], ["Ti", 0.6957, 0.0179, 0.2233], ["N", 0.1278, 0.9309, 0.7954], ["Ti", 0.5554, 0.8372, 0.9889], ["Ti", 0.3606, 0.528, 0.573], ["Ti", 0.1903, 0.9221, 0.6468], ["O", 0.919, 0.4674, 0.8595], ["O", 0.7734, 0.9637, 0.573], ["Ti", 0.9923, 0.3083, 0.8772], ["Ti", 0.9682, 0.6207, 0.2468], ["O", 0.2322, 0.4126, 0.2618], ["O", 0.0892, 0.3953, 0.7329], ["O", 0.4504, 0.9221, 0.897], ["O", 0.0671, 0.8253, 0.576], ["O", 0.2298, 0.4573, 0.4772], ["O", 0.5582, 0.9403, 0.1132], ["O", 0.298, 0.9798, 0.189], ["O", 0.5473, 0.1095, 0.7344], ["O", 0.6048, 0.8171, 0.7454], ["Al", 0.0715, 0.148, 0.278], ["Al", 0.8677, 0.8233, 0.0391], ["O", 0.7189, 0.8068, 0.9596], ["N", 0.7004, 0.5909, 0.7813], ["Ti", 0.2865, 0.6915, 0.7983], ["N", 0.8231, 0.9733, 0.1261], ["Al", 0.0073, 0.5654, 0.9553], ["O", 0.9573, 0.9211, 0.9588], ["Al", 0.5525, 0.3121, 0.4858], ["Al", 0.2722, 0.121, 0.1136], ["Ti", 0.9317, 0.7503, 0.568], ["Al", 0.4857, 0.6694, 0.2544], ["N", 0.323, 0.3216, 0.8099], ["O", 0.0378, 0.356, 0.5172], ["O", 0.5276, 0.9224, 0.5505], ["O", 0.7346, 0.3128, 0.7716], ["Al", 0.5174, 0.1985, 0.2366], ["Ti", 0.8658, 0.0758, 0.9707], ["O", 0.3476, 0.5933, 0.2271], ["Ti", 0.6464, 0.471, 0.2899], ["Ti", 0.3887, 0.2795, 0.9605], ["O", 0.734, 0.4256, 0.9982]]}, "structure_after_r2scan": {"lattice_angstrom": [[11.304, 0.093, -0.447], [0.093, 10.95, -0.051], [-0.447, -0.051, 11.232]], "sites_fractional": [["Al", 0.524, 0.0632, 0.4804], ["O", 0.435, 0.7981, 0.3296], ["O", 0.1353, 0.1724, 0.132], ["O", 0.3535, 0.4544, 0.0185], ["N", 0.5381, 0.4852, 0.1625], ["O", 0.5246, 0.3304, 0.3444], ["Al", 0.4731, 0.5649, 0.0229], ["Al", 0.6758, 0.8622, 0.6087], ["N", 0.1286, 0.3763, 0.9651], ["Ti", 0.6488, 0.5852, 0.544], ["N", 0.5011, 0.6352, 0.5929], ["O", 0.1597, 0.7357, 0.2661], ["Ti", 0.0992, 0.4889, 0.5808], ["Ti", 0.449, 0.9669, 0.7384], ["Ti", 0.9001, 0.9129, 0.2776], ["O", 0.4574, 0.3743, 0.5974], ["O", 0.8744, 0.0638, 0.8163], ["Ti", 0.2067, 0.447, 0.8479], ["O", 0.1161, 0.0663, 0.5656], ["O", 0.6786, 0.4287, 0.4937], ["Al", 0.751, 0.7129, 0.3521], ["Al", 0.8217, 0.4688, 0.1192], ["N", 0.8026, 0.5779, 0.2518], ["O", 0.7149, 0.8542, 0.2864], ["Al", 0.0634, 0.3371, 0.1145], ["Al", 0.6767, 0.283, 0.0607], ["O", 0.9324, 0.7752, 0.1725], ["N", 0.2755, 0.9375, 0.4556], ["O", 0.0625, 0.538, 0.3596], ["N", 0.6159, 0.6192, 0.3689], ["O", 0.75, 0.3541, 0.1951], ["N", 0.9805, 0.5095, 0.1061], ["O", 0.5423, 0.2846, 0.95], ["O", 0.7403, 0.7346, 0.5322], ["Ti", 0.3657, 0.4118, 0.1877], ["Ti", 0.2205, 0.5968, 0.3447], ["O", 0.1528, 0.6147, 0.8922], ["N", 0.2864, 0.6705, 0.4811], ["O", 0.185, 0.2009, 0.3726], ["Al", 0.5571, 0.6649, 0.7531], ["Al", 0.203, 0.0757, 0.8339], ["O", 0.8951, 0.6901, 0.9376], ["Ti", 0.3771, 0.2318, 0.6781], ["N", 0.9421, 0.2373, 0.0104], ["N", 0.2679, 0.5629, 0.7008], ["N", 0.0528, 0.9847, 0.2918], ["Ti", 0.1945, 0.8963, 0.3041], ["Al", 0.9675, 0.9294, 0.8123], ["O", 0.4809, 0.7058, 0.1079], ["O", 0.9042, 0.7679, 0.3958], ["Al", 0.4488, 0.9288, 0.2432], ["Al", 0.7585, 0.4504, 0.8308], ["Ti", 0.0663, 0.2173, 0.6263], ["Ti", 0.7923, 0.1118, 0.5026], ["O", 0.296, 0.1191, 0.9621], ["Al", 0.6321, 0.2125, 0.8315], ["N", 0.3813, 0.2423, 0.1515], ["O", 0.9045, 0.1953, 0.579], ["Ti", 0.3798, 0.8034, 0.5062], ["Al", 0.7783, 0.7267, 0.8214], ["Al", 0.2496, 0.1151, 0.4926], ["O", 0.8822, 0.809, 0.7308], ["Al", 0.1235, 0.3626, 0.3649], ["O", 0.008, 0.2986, 0.2598], ["O", 0.9735, 0.5966, 0.59], ["O", 0.7169, 0.1584, 0.9586], ["O", 0.8134, 0.0592, 0.3478], ["N", 0.0822, 0.1814, 0.7862], ["O", 0.2338, 0.2511, 0.5992], ["N", 0.3132, 0.0585, 0.7165], ["N", 0.3375, 0.8154, 0.6835], ["O", 0.6276, 0.17, 0.1614], ["N", 0.4584, 0.6594, 0.8805], ["N", 0.5274, 0.0489, 0.323], ["O", 0.4043, 0.1516, 0.5148], ["O", 0.637, 0.1756, 0.5172], ["Ti", 0.6845, 0.01, 0.2129], ["N", 0.1304, 0.9256, 0.7956], ["Ti", 0.5463, 0.8181, 0.9945], ["Ti", 0.3607, 0.5292, 0.5741], ["Ti", 0.1875, 0.92, 0.6458], ["O", 0.9169, 0.459, 0.8526], ["O", 0.7757, 0.9704, 0.5741], ["Ti", 0.9985, 0.2994, 0.8744], ["Ti", 0.9614, 0.6184, 0.2407], ["O", 0.206, 0.4119, 0.229], ["O", 0.0921, 0.4055, 0.7211], ["O", 0.4621, 0.9201, 0.893], ["O", 0.0693, 0.8204, 0.5748], ["O", 0.2379, 0.451, 0.4691], ["O", 0.5437, 0.9272, 0.1215], ["O", 0.2985, 0.9748, 0.1937], ["O", 0.5291, 0.1267, 0.7433], ["O", 0.6343, 0.8138, 0.7475], ["Al", 0.0719, 0.1492, 0.267], ["Al", 0.8614, 0.8228, 0.0365], ["O", 0.7063, 0.795, 0.97], ["N", 0.7035, 0.5893, 0.7539], ["Ti", 0.2922, 0.6975, 0.8008], ["N", 0.8174, 0.9799, 0.127], ["Al", 0.0027, 0.5677, 0.9478], ["O", 0.9543, 0.9214, 0.967], ["Al", 0.5658, 0.3213, 0.5035], ["Al", 0.2746, 0.117, 0.1159], ["Ti", 0.9301, 0.7525, 0.5697], ["Al", 0.4886, 0.6587, 0.2638], ["N", 0.3319, 0.3243, 0.8133], ["O", 0.042, 0.3575, 0.502], ["O", 0.5292, 0.9263, 0.5663], ["O", 0.7046, 0.3201, 0.7599], ["Al", 0.5113, 0.1973, 0.2522], ["Ti", 0.8693, 0.087, 0.976], ["O", 0.3668, 0.5628, 0.2827], ["Ti", 0.6509, 0.4603, 0.2894], ["Ti", 0.3847, 0.2776, 0.9638], ["O", 0.7299, 0.4307, 0.9876]]}, "run_times": ["r²SCAN and HSE06 on the channel's crystal in our DFT code (4 atoms): 11 s on 16 vCPUs (Intel Xeon).", "melt, quench and vibrations of the glass with PET-MAD, 6 runs (116 atoms): 3,328 to 3,561 s each on 4 vCPUs (AMD EPYC).", "r²SCAN relaxation of the glass in our DFT code, 6 runs (116 atoms): 139 to 421 s each on 16 vCPUs (AMD EPYC, Intel Xeon).", "levels of the glass in our DFT code, once with HSE06 and twice with dielectric-dependent PBE0, 6 runs (116 atoms): 267 to 682 s each on 16 vCPUs (AMD EPYC, Intel Xeon).", "melt and quench of the insulator on the channel with PET-MAD, 10 runs (302 atoms): 737 to 1,775 s each on 16 vCPUs (AMD EPYC, Intel Xeon).", "r²SCAN relaxation of the stack in our DFT code, 10 runs (392 atoms): 481 to 1,069 s each on 16 vCPUs (Intel Xeon)."]}